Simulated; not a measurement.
{"formula": "UAl3C3", "space_group": "P6_3/mmc", "property": "band gap", "method": {"name": "HSE06, without phonons or spin–orbit coupling", "program": "dft", "known_error": "In our tests HSE06 closed several narrow gaps, of up to 0.3 eV, and an optical one of 0.75 eV. A zero can also be false where the real crystal has a lower symmetry."}, "notes": ["The remaining notes are on the crystal's structure and ground state.", "A partly filled 5f shell has several states in r²SCAN, and a calculation can end in one that is up to 0.1 eV per atom above the lowest, with another gap and another ranking of the magnetic orders. In our tests, r²SCAN's volumes for metals with moments on uranium ran from 4% too small to 7% too large. In our tests against measurement, r²SCAN bound uranium's carbides too weakly, by 0.05 to 0.3 eV per atom, and most where they have least carbon.", "DFT can miss strong correlation in the 5f bands of uranium, so the real states at the Fermi level may be quite different.", "r²SCAN can give a metal moments that are too large, or that the real one lacks, and can choose the wrong order."], "caution": "The crystal's structure or ground state is in some doubt; see the notes after the results.", "values": {"band_gap_eV": 0.0}, "structure": {"cell": {"a": 3.394, "c": 17.573}, "sites": [["U", "2a", 0, 0, 0], ["Al", "2c", "1/3", "2/3", 0.25], ["Al", "4f", "1/3", "2/3", 0.6359], ["C", "2d", "1/3", "2/3", 0.75], ["C", "4f", "1/3", "2/3", 0.0967]], "relaxed_in": "r²SCAN", "starting_structure": "a calculated one from the Materials Project"}, "ground_state": {"method": "r²SCAN", "program": "dft", "energy_above_hull_meV_per_atom": 0, "band_gap_eV": 0.0, "band_gap_with_spin_orbit_eV": 0.0, "magnetic_order": "antiferromagnetic", "kind_of_order_is_decided_in_this_method": false}, "notes_on_the_results": {"notes": ["The remaining notes are on the crystal's structure and ground state.", "The crystal's relaxation began in space group P6_3mc with 14 atoms in the primitive cell, and ended within 0.03 Å of the higher symmetry of space group P6_3/mmc.", "The ground state's moments on uranium are the spins alone, without the orbital moments that spin–orbit coupling brings. The real moments on uranium, and their order, may be quite different, and in many such metals they vanish.", "The magnetic order is undecided, since the lowest states are too close to rank with confidence."]}, "run_times": {"this_property": ["HSE06 single point with band energies, 4 runs (14 atoms, 144 k-points, bands at 7 k-points, spin-polarised): 10 to 19 min each on 16 vCPUs (AMD EPYC), summing to 64 min.", "PBEsol+U single point, 7 runs (14 atoms, 25 k-points, spin-polarised): 5 to 34 s each on 4 vCPUs (AMD EPYC), summing to 95 s.", "PBEsol+U search for the lowest filling of the orbitals (14 atoms, 25 k-points, spin-polarised, light settings): 78 s on 4 vCPUs (AMD EPYC).", "Together these used 17 vCPU-hours."]}}